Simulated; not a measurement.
{"formula": "Au8Sn3Bi3", "space_group": "C2/m", "property": "plasma frequency and Fermi velocity", "method": {"name": "r²SCAN", "program": "The DFT code and BoltzTraP2 26.3.1", "known_error": "In our tests on 28 metals, its plasma frequencies missed the measured ones by 13% in the median and were mostly too high, most of all in the magnets Fe and FeSn, at 1.7 and 2.6 times the measured."}, "notes": ["BoltzTraP2 interpolated the bands from 3692 irreducible k-points. The sums over the Fermi surface are at 300 K, without spin–orbit coupling. The plasma frequency is Drude's, unscreened. All electrons are taken to have one mean free path λ, which isn't calculated. Correlations that make electrons heavier are left out."], "values": {"plasma_frequency_eV": 4.58, "rms_fermi_velocity_1e5_m_per_s": 7.03, "resistivity_times_mean_free_path_1e-16_ohm_m2": 17.8, "lowest_plasma_frequency_eV": 3.07, "highest_plasma_frequency_eV": 5.34, "resistivity_times_mean_free_path_along_best_axis_1e-16_ohm_m2": 14.2, "resistivity_times_mean_free_path_along_worst_axis_1e-16_ohm_m2": 34.8}, "structure": {"cell": {"a": 16.588, "b": 4.853, "c": 9.471, "beta": 118.89}, "sites": [["Au", "4i", 0.1261, 0, 0.8805], ["Au", "4i", 0.1313, 0, 0.3621], ["Au", "4i", 0.4138, 0, 0.2937], ["Au", "4i", 0.4462, 0, 0.8108], ["Sn", "2a", 0, 0, 0], ["Sn", "4i", 0.3214, 0, 0.4697], ["Bi", "2c", 0, 0, 0.5], ["Bi", "4i", 0.3145, 0, 0.9334]], "relaxed_in": "r²SCAN", "starting_structure": "a calculated one from the Alexandria database"}, "ground_state": {"method": "r²SCAN", "program": "dft", "energy_above_hull_meV_per_atom": 54, "magnetic_order": "none"}, "notes_on_the_results": {"notes": ["The plasma frequency is 5.34 eV at 5° from a, 4.99 along b and 3.07 at 5° from the normal to the ab plane, with a root mean square of 4.58. On their own k-mesh, these sums have 0.39 states per eV and atom at the Fermi level.", "The resistivity times λ is 14.2 × 10⁻¹⁶ Ω m² at 5° from a, 14.3 along b and 34.8 at 5° from the normal to the ab plane, with a harmonic mean of 17.8."]}, "run_times": {"this_property": ["r²SCAN single point with band energies, 14 runs (14 atoms, 144 k-points): from 17 s (bands at 64 k-points) to 2.8 min (bands at 320 k-points) on 16 vCPUs, summing to 14 min.", "BoltzTraP2, band interpolation and Boltzmann transport, 4 runs (14 atoms): from 4 s (6 bands, 64 irreducible k-points) to 11 s (7 bands, 1,326 irreducible k-points) on 4 vCPUs, summing to 26 s.", "BoltzTraP2, band interpolation and Boltzmann transport (14 atoms, 7 bands, 3,692 irreducible k-points): 34 s on 32 vCPUs (AMD EPYC).", "Together these used 4.2 vCPU-hours."]}}